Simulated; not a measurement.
{"formula": "Cs3Fe2F9", "space_group": "P6_3/mmc", "property": "altermagnetism and spin splitting", "method": {"name": "r²SCAN+U (U = 2.5 eV on Fe)", "program": "dft", "known_error": "Its classing of a given order agreed with a second analysis for all 137 antiferromagnets in our tests, so it is as sure as the calculated order and structure."}, "notes": ["These values belong to the calculated collinear order, which may well not be the real one, and another order would have others.", "The remaining notes are on the crystal's structure and ground state.", "In our tests on five chlorides and bromides, the gap in r²SCAN with a U was up to 1.5 eV too narrow. We have tested no fluoride, whose gap may be several eV too narrow.", "r²SCAN+U can choose the wrong magnetic order, or give one to a crystal that really has none."], "caution": "The crystal's structure or ground state is in some doubt; see the notes after the results.", "structure": {"cell": {"a": 6.341, "c": 14.754}, "sites": [["Cs", "2c", "1/3", "2/3", 0.25], ["Cs", "4f", "1/3", "2/3", 0.5688], ["Fe", "4e", 0, 0, 0.1513], ["F", "6h", 0.867, 0.734, 0.25], ["F", "12k", 0.151, 0.302, 0.093]], "relaxed_in": "r²SCAN+U (U = 2.5 eV on Fe)", "starting_structure": "a measured one from the Crystallography Open Database"}, "values": {"is_altermagnet": false, "largest_spin_moment_within_a_sphere_μB": 3.99, "best_other_order_less_best_altermagnet_meV_per_magnetic_atom": -2.7}, "ground_state": {"method": "r²SCAN+U", "program": "dft", "energy_above_hull_meV_per_atom": 0, "magnetic_order": "antiferromagnetic", "kind_of_order_is_decided_in_this_method": false}, "notes_on_the_results": {"notes": ["In the calculated order, spins are parallel out to 2.91 Å, and opposed in all of the Fe–Fe pairs at 4.46 Å and in none at 6.34 Å. The real crystal's pattern can be another.", "It isn't an altermagnet, since an inversion takes one spin's atoms to the other's, which makes the two spins' bands the same at every k-point. Of the orders that were searched, the best altermagnet lies 2.7 meV per Fe higher. That compares the best order of each sort on the structure and k-points of the search's rougher runs, and so leaves out what each gains by relaxing.", "The remaining notes are on the crystal's structure and ground state.", "The magnetic order is undecided, since the lowest states are too close to rank with confidence."]}}